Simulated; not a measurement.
{"formula": "CuCrP2Se6", "space_group": "C2", "property": "lattice thermal conductivity", "of": {"temperature_K": 300}, "method": {"name": "the phonons' Boltzmann equation with three-phonon, four-phonon and isotope scattering but none by spins, and wave-like tunnelling between branches, on forces from r²SCAN+rVV10", "program": "The DFT code, phono3py 4.13 and FourPhonon 1.3, with our own scripts for the force constants", "known_error": "In our tests near 300 K, some in PBEsol, crystals that were too anharmonic for this method or had imaginary modes came out at 0.3 to 4 times the measured value."}, "notes": ["The crystal is taken as perfectly ordered, and any mixing of its elements on one kind of site, as in a solid solution, would usually lower the conductivity, and greatly if their masses differ widely.", "The forces are those of the ferromagnetic state that was calculated, at 0 K. Heat that the spins carry is left out, and so is their scattering of phonons. That scattering would lower the lattice's part, above all where the spins are disordered. In our test at 300 K, MnF₂, MnO and MnTe, and NiO and Fe₂O₃ with a U, came out at 0.7 to 1.4 times their measured conductivities, but Cr₂O₃ at 3.4 times.", "An element's sites are numbered in the order in which the structure lists them.", "Wavevectors q are in the reciprocal axes of the conventional cell.", "The remaining notes are on the crystal's structure and ground state.", "Without a U, the gap in r²SCAN+rVV10 of a compound with moments on an open d shell can be several times too narrow.", "r²SCAN+rVV10 can choose the wrong magnetic order, or give one to a crystal that really has none."], "caution": "Some of these results are doubtful; see the notes after them.", "structure": {"cell": {"a": 6.205, "b": 10.751, "c": 6.946, "beta": 106.89}, "sites": [["Cu", "2a", 0, 0, 0], ["Cr", "2a", 0, 0.6597, 0], ["P", "4c", 0.0536, 0.3269, 0.1654], ["Se", "4c", 0.2347, 0.8205, 0.2441], ["Se", "4c", 0.2422, 0.502, 0.246], ["Se", "4c", 0.2383, 0.658, 0.7549]], "relaxed_in": "r²SCAN+rVV10", "starting_structure": "a calculated one from the Materials Project"}, "values": {"conductivity_W_per_m_K": null}, "ground_state": {"method": "r²SCAN+rVV10", "program": "dft", "energy_above_hull_meV_per_atom": 0, "magnetic_order": "ferromagnetic", "kind_of_order_is_decided_in_this_method": false}, "notes_on_the_results": {"notes": ["The conductivity isn't settled, since at 300 K the calculated widths of its phonons are on average 49.1% of their frequencies, counting none as over 100%, and we trust this perturbation theory only up to 8%. The fitted force constants give no imaginary phonon.", "Much of the heat would pass by tunnelling between modes, which this method overestimates in a crystal of weakly bound layers, chains or molecules. The solution itself came to 0.21 W/(m K), as a mean over directions. That and the figures below may be far off, and count as no values. In our tests, crystals that were too anharmonic mostly came out at 0.4 to 0.9 times their measured conductivities, but CuI at 4 times. The force constants were fitted to the forces in 142 randomly displaced supercells, with Born charges found by perturbation theory with PBEsol+U, on the crystal as relaxed in that, with a U of 2.8 eV on Cr.", "By direction, the solution came to 0.24 W/(m K) along a, 0.23 along b and 0.17 along c, and its principal values are 0.16, 0.23 and 0.24. The lowest lies 1° from the normal to a and b. The lowest isn't settled, since much of it is tunnelling between modes, which this method overestimates across weakly bound layers or chains.", "The heat capacity is 1.71 MJ/(m³ K). In displacements as large as classical thermal motion's, the cubic forces are 17% of the harmonic ones. The strongest bonds set that figure, which says little of a loosely held atom. Over all the modes, most of which carry little heat, the phonons' widths are on average 49.1% of their frequencies. Four-phonon collisions make 47% of the scattering of those that carry the heat.", "Half of the heat is carried by phonons below 167 cm⁻¹, and nine tenths below 444, in a spectrum that reaches 490 and whose widest gap runs from 304 to 431. Half is carried by free paths of over 0.46 nm, in modes that hold 6.2% of the heat capacity. Half is carried by phonons that are faster than 0.54 km/s, and half by those that live longer than 1.1 ps. These medians follow whichever modes still carry the heat, so more scattering can raise them.", "By frequency, in steps of 50 cm⁻¹ from zero, the shares of the heat are 10, 8, 19, 13, 3, 1, 1, 0 and 44%. By branch, counted from the lowest at each wavevector, the first 6 carry 6, 3, 0, 1, 2 and 3%, and the other 24 together 86%.", "These are the 8 modes with the largest shares of the heat on this mesh of 990 wavevectors, each with its number of equivalent wavevectors, its frequency, speed and lifetime, and their joint share: branch 1 at q = (1/11, 0, −1/9), ×2, 12 cm⁻¹, 2.2 km/s, 3.4 ps, 3.4%; branch 1 at q = (1/11, 0, 0), ×2, 7 cm⁻¹, 1.7 km/s, 2.0 ps, 1.2%; branch 2 at q = (0, 0, 1/9), ×2, 7 cm⁻¹, 1.2 km/s, 2.1 ps, 0.7%; branch 2 at q = (1/11, 0, −1/9), ×2, 15 cm⁻¹, 2.5 km/s, 0.42 ps, 0.6%; branch 2 at q = (1/11, 0, 0), ×2, 13 cm⁻¹, 2.5 km/s, 0.33 ps, 0.4%; branch 2 at q = (1/11, 0, 1/9), ×2, 18 cm⁻¹, 1.9 km/s, 0.44 ps, 0.3%; branch 29 at q = (0, 2/5, 4/9), ×4, 438 cm⁻¹, 0.66 km/s, 3.1 ps, 0.3%; branch 29 at q = (1/11, 2/5, 1/3), ×4, 439 cm⁻¹, 0.72 km/s, 2.5 ps, 0.3%. The modes nearest Γ also stand for the longer waves that the mesh misses, so their shares, and those of the lowest frequencies, depend on the mesh. The four-phonon rates are sampled at random, so the lifetime and share of a mode that is scattered mostly that way can be far off.", "It would be 23% higher without four-phonon scattering, 1% higher with one isotope of each element, and the same by relaxation times. Tunnelling between modes gives 86% of it, or 0.18 W/(m K), which is left out of the shares of the heat above. In grains of 100 nm, whose walls scatter every phonon, it is 0.21 W/(m K), or 100% as much. That includes 0.18 W/(m K) of tunnelling, which was calculated again with the walls' scattering added to the modes' widths. Of the heat in those grains, tunnelling aside, half is carried below 167 cm⁻¹ and nine tenths below 444, and the lowest three branches carry 9%. Tunnelling isn't calculated again for the mean values without four-phonon scattering and with one isotope of each element, but is held at 0.18 W/(m K).", "By the fitted force constants, the lowest optical mode at Γ is 28 cm⁻¹, moving the atoms mostly along a, with 80% of its kinetic energy on Cu and 16% on Se; and the lowest mode of the waves that double the cell, at q = (0, 0, 1/2), is 19 cm⁻¹, moving the atoms mostly along a, with 54% of its kinetic energy on Se (20% on Se2 and 18% on Se3) and 34% on Cu. Under 40 cm⁻¹ the fit can be off by tens of cm⁻¹, and can hide a weak instability. A mode can be low because its atoms are heavy, so these shares needn't show which atom is held most loosely.", "At 300 K its phonons are strongly damped. Heat then also shifts their frequencies, which is left out, and can change the value by a third or more.", "A separate calculation of its harmonic spectrum, by frozen waves, found no imaginary mode at its own wavevectors.", "The remaining notes are on the crystal's structure and ground state.", "The magnetic order is undecided, since the lowest states are too close to rank with confidence.", "The gap depends on the order: in r²SCAN+rVV10 and on the same k-points, another state, with opposed spins and no net moment, has a gap that is 0.18 eV wider."]}, "run_times": {"this_property": ["Drawing of randomly displaced supercells: 2 s on 4 vCPUs (AMD EPYC).", "r²SCAN+rVV10 single point, 146 runs (spin-polarised): from 13 s (40 atoms, 2×2×2 k-mesh) to 82 s (50 atoms, 18 k-points) on 16 vCPUs (AMD EPYC), summing to 69 min.", "PBEsol+U single point, 13 runs (10 atoms, spin-polarised): from 9 s (3×3×3 k-mesh, light settings) to 46 s (192 k-points) on 4 vCPUs (AMD EPYC), summing to 4.3 min.", "PBEsol+U search for the lowest filling of the orbitals, 2 runs (10 atoms, 18 k-points, spin-polarised, light settings): 12 to 14 s each on 4 vCPUs (AMD EPYC).", "PBEsol+U relaxation, 2 runs (10 atoms, spin-polarised): 19 s (180 k-points, 2 steps) and 28 s (100 k-points, 8 steps) on 16 vCPUs (AMD EPYC).", "PBEsol+U single point with band energies, 3 runs (10 atoms, 180 k-points, spin-polarised): from 23 s (bands at 61 k-points) to 49 s (bands at 199 k-points) on 16 vCPUs (AMD EPYC), summing to 1.7 min.", "PBEsol+U DFPT permittivity and Born charges with their ground state (10 atoms, 180 k-points, further k-points of its own for the field's response, spin-polarised): 4.2 min on 16 vCPUs (AMD EPYC).", "phono3py and FourPhonon, phonon Boltzmann transport with three-phonon scattering and randomly sampled four-phonon processes, after a fit of force constants to given forces (10 atoms, 990 three-phonon q-points): 5.2 min on 16 vCPUs (AMD EPYC).", "Together these used 22 vCPU-hours."]}}